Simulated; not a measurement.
{"formula": "C8H10N2O4", "space_group": "P-1", "property": "orbital make-up of the electronic states", "method": {"name": "r²SCAN+rVV10, with Löwdin's projections of the states", "program": "our DFT code", "known_error": "In our tests on 61 crystals, our DFT code and VASP agreed within 0.05 eV on a centre and 1 point on a share nine times in ten, but another choice of orbitals often changes a share by 10 to 60% of itself, and typically moves a centre by 0.1 eV, or by 0.3 for an early metal's d and 0.7 for a metal's p."}, "notes": ["Our DFT code projects the states on free atoms' orbitals, made orthogonal by Löwdin's method, and our own script averages over energy, so counts and shares are approximate.", "A shell's centre is the mean energy of the middle 80% of its filled states, over all its element's atoms, and its marks are the means around their 10% and 90% points. Its count includes its share of the bonds, so a formally empty shell has one too.", "What a shell has below the lowest energy that is counted, as in the 2s bands of N, O and F, is left out, so its count can be short.", "Energies are from the valence-band top, and states are counted down to −12 eV. A shell may have gaps between its marks, so its centre is a mean and needn't be a level. Weight in a distant band can pull a mark far out, and the centre too.", "The shares of the highest filled and the lowest empty state are means over any states that are degenerate with them. Those within 0.3 eV can differ, since a flatter band nearby can outweigh that state.", "The rest of the states lies in shells that aren't named, such as most elements' outer s, or in no orbital, as between the atoms.", "The remaining notes are on the crystal's structure and ground state.", "In a crystal of molecules, the gap in r²SCAN+rVV10 was typically 35 to 45% narrower than by G₀W₀ in our tests."], "values": {"filled_shells": {"C 2p": {"electrons_per_atom": 2.6, "centre_eV": -4.97, "lower_mark_eV": -9.4, "upper_mark_eV": -1.2}, "H 1s": {"electrons_per_atom": 0.6, "centre_eV": -5.91, "lower_mark_eV": -9.6, "upper_mark_eV": -2.3}, "O 2p": {"electrons_per_atom": 4.7, "centre_eV": -3.06, "lower_mark_eV": -7.4, "upper_mark_eV": -0.4}, "N 2p": {"electrons_per_atom": 3.8, "centre_eV": -4.55, "lower_mark_eV": -9.5, "upper_mark_eV": -0.7}}, "shares_within_0.3_eV_of_the_valence_band_top_percent": {"O 2p": 72, "C 2p": 13, "N 2p": 5, "H 1s": 4, "the rest": 5}, "shares_within_0.3_eV_of_the_conduction_band_bottom_percent": {"C 2p": 62, "N 2p": 27, "O 2p": 7, "the rest": 4}, "shares_of_the_highest_filled_state_percent": {"O 2p": 70, "C 2p": 15, "N 2p": 6, "H 1s": 3, "the rest": 5}, "shares_of_the_lowest_empty_state_percent": {"C 2p": 61, "N 2p": 25, "O 2p": 8, "H 1s": 1, "the rest": 5}}, "structure": {"cell": {"a": 3.639, "b": 10.482, "c": 10.792, "alpha": 84.45, "beta": 89.34, "gamma": 84.74}, "sites": [["C", "2i", 0.0591, 0.3472, 0.2634], ["C", "2i", 0.0691, 0.2136, 0.2748], ["C", "2i", 0.0771, 0.8482, 0.6192], ["C", "2i", 0.0974, 0.5866, 0.64], ["C", "2i", 0.2295, 0.4128, 0.15], ["C", "2i", 0.2304, 0.6565, 0.5363], ["C", "2i", 0.2878, 0.0999, 0.8754], ["C", "2i", 0.3694, 0.1718, 0.7513], ["H", "2i", 0.0348, 0.5981, 0.1881], ["H", "2i", 0.0807, 0.9519, 0.6086], ["H", "2i", 0.1172, 0.4826, 0.6441], ["H", "2i", 0.1487, 0.0153, 0.8572], ["H", "2i", 0.1901, 0.1591, 0.202], ["H", "2i", 0.2129, 0.2302, 0.9938], ["H", "2i", 0.3214, 0.5839, 0.0584], ["H", "2i", 0.3506, 0.6105, 0.4576], ["H", "2i", 0.3607, 0.8506, 0.4053], ["H", "2i", 0.4454, 0.9356, 0.0827], ["O", "2i", 0.0643, 0.1722, 0.9545], ["O", "2i", 0.2671, 0.285, 0.7216], ["O", "2i", 0.4102, 0.3459, 0.0768], ["O", "2i", 0.4324, 0.9022, 0.3207], ["N", "2i", 0.193, 0.5402, 0.1338], ["N", "2i", 0.2213, 0.7846, 0.526]], "relaxed_in": "r²SCAN+rVV10", "starting_structure": "a measured one from the Crystallography Open Database"}, "ground_state": {"method": "r²SCAN+rVV10", "program": "our DFT code", "energy_above_hull_meV_per_atom": 181, "magnetic_order": "none"}, "notes_on_the_results": {"notes": ["The remaining notes are on the crystal's structure and ground state.", "Another structure of this formula, in space group Pbca, made of separate C₄H₅O₂N molecules, lies 42 meV per atom below the crystal."]}, "run_times": {"this_property": ["Our DFT code, r²SCAN+rVV10 single point with density of states (48 atoms, 63 k-points, 540-point k-mesh for the density of states): 2.8 min on 16 vCPUs (Intel Xeon)."]}}